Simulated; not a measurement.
{"formula": "Zn6Ga8Sn", "space_group": "R-3", "property": "Bader charges", "method": {"name": "r²SCAN, with Bader's analysis of the density", "program": "our DFT code", "known_error": "In our tests on over 100 crystals, our DFT code's and VASP's mean charges of an element differed by 0.01 e in the median, and by about 0.3 e at most, in perchlorates, where our DFT code's match a calculation with all the electrons."}, "notes": ["Sites are numbered by element in the order of the structure's list, and are given only where an element's atoms differ by 0.05 e or more.", "A Bader charge is not an oxidation state: in a salt it's usually smaller, and in an alloy it also counts how the atoms share the space.", "Our own script averages the atoms' charges, and gives any maximum of the density on a bond between two like atoms of a non-metal or metalloid to those atoms.", "Electrons between the atoms, as in an electride, count as an atom's unless the density has a maximum there.", "The values leave out spin–orbit coupling.", "The remaining notes are on the crystal's structure and ground state.", "r²SCAN puts grey tin, the reference for Sn, about 0.1 eV per atom too far below white tin, the metal (against the real difference in Mehl et al., arXiv:2010.07168). So a metal's formation energy can be about 0.1 eV too high for each Sn atom, as our fit to measured intermetallics also finds, with a wide scatter. That changes its energy above the hull only where elemental Sn is a competing phase."], "values": {"mean_charges_e": {"Zn": 0.05, "Ga": -0.06, "Sn": 0.18}, "charges_of_unlike_sites_e": {"Ga1": -0.02, "Ga2": -0.07}, "mean_basin_volumes_Å3": {"Zn": 16.1, "Ga": 17.7, "Sn": 25.8}}, "structure": {"cell": {"a": 8.023, "c": 14.231}, "sites": [["Zn", "18f", -0.0074, 0.1915, 0.3651], ["Ga", "6c", 0, 0, 0.2083], ["Ga", "18f", 0.0086, 0.6767, 0.132], ["Sn", "3a", 0, 0, 0]], "relaxed_in": "r²SCAN", "starting_structure": "a calculated one from the Alexandria database"}, "ground_state": {"method": "r²SCAN", "program": "our DFT code", "energy_above_hull_meV_per_atom": 107, "magnetic_order": "none"}, "run_times": {"this_property": ["Our DFT code, r²SCAN single point with Bader charges (15 atoms, 400 k-points): 21 s on 16 vCPUs (AMD EPYC)."]}}